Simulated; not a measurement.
{"formula": "YBe2B4O8(BO3)", "space_group": "Pna2_1", "property": "spin–orbit splittings at the band edges", "method": {"name": "r²SCAN with spin–orbit coupling", "program": "dft", "known_error": "In our tests on 11 semiconductors with no atom heavier than tellurium, r²SCAN's split-off energies were typically 5% under the measured ones (in Carrier and Wei, arXiv:cond-mat/0403409), while its gaps are usually too narrow, and its spin splittings have had only one test against measurement (Sakano et al., arXiv:1205.3005)."}, "notes": ["The bands, and so the gap, were made self-consistent with spin–orbit coupling, with no atom moved.", "Coordinates of k are in the reciprocal axes of the conventional cell.", "The remaining notes are on the crystal's structure and ground state.", "The gap in r²SCAN is typically 20 to 30% too narrow, by our tests."], "values": {"r²SCAN_gap_without_the_coupling_eV": 6.0, "r²SCAN_gap_with_the_coupling_eV": 6.0, "valence_top_at": "near k = (0, 0.03, 0.22)", "conduction_bottom_at": "Γ", "valence_spin_splitting_meV": 1, "conduction_spin_splitting_meV": 0, "conduction_spin_splitting_coefficient_α_eV_Å": "under 0.05"}, "structure": {"cell": {"a": 25.601, "b": 4.331, "c": 6.664}, "sites": [["Y", "4a", 0.0805, 0.1363, -0.0005], ["Be", "4a", 0.2067, 0.3364, 0.1381], ["Be", "4a", 0.2092, 0.8339, 0.9144], ["B", "4a", 0.002, 0.4634, 0.4078], ["B", "4a", 0.0566, 0.9754, 0.4282], ["B", "4a", 0.1292, 0.8552, 0.658], ["B", "4a", 0.1303, 0.6268, 0.3273], ["B", "4a", 0.2483, 0.8219, 0.2789], ["O", "4a", 0.0094, 0.78, 0.4399], ["O", "4a", 0.0429, 0.2785, 0.3472], ["O", "4a", 0.0474, 0.6296, 0.9399], ["O", "4a", 0.0827, 0.0083, 0.6217], ["O", "4a", 0.0924, 0.8441, 0.2797], ["O", "4a", 0.146, 0.4211, 0.1882], ["O", "4a", 0.1502, 0.6493, 0.5213], ["O", "4a", 0.1504, 0.9158, 0.8399], ["O", "4a", 0.2166, 0.9711, 0.1437], ["O", "4a", 0.2204, 0.4721, 0.9125], ["O", "4a", 0.248, 0.5069, 0.28]], "relaxed_in": "r²SCAN", "starting_structure": "a measured one from the Crystallography Open Database"}, "ground_state": {"method": "r²SCAN", "program": "dft", "energy_above_hull_meV_per_atom": 0, "magnetic_order": "none"}, "notes_on_the_results": {"notes": ["Without the coupling, neither edge is a threefold level that lies clear of the other bands, so no split-off energy is given.", "Spins at the valence edge: the band's two branches lie within 1 meV of each other. The edge is a valley away from the k-points at which time reversal makes them meet, so it has no linear coefficient.", "Spins at the conduction edge: the band's two branches lie within 1 meV of each other. Near Γ they have no splitting that is linear in k, or one with a coefficient under 0.05 eV Å."]}, "run_times": {"this_property": ["r²SCAN+SOC single point with band energies (76 atoms, 18 k-points, with a search for the band edges over many further k-points): 13 min on 16 vCPUs (Intel Xeon)."]}}